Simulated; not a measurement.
{"formula": "YZnAsS", "space_group": "R-3m", "property": "spin–orbit splittings at the band edges", "method": {"name": "r²SCAN with spin–orbit coupling", "program": "dft", "known_error": "In our tests on 11 semiconductors with no atom heavier than tellurium, r²SCAN's split-off energies were typically 5% under the measured ones (in Carrier and Wei, arXiv:cond-mat/0403409), while its gaps are usually too narrow, and its spin splittings have had only one test against measurement (Sakano et al., arXiv:1205.3005)."}, "notes": ["The bands, and so the gap, were made self-consistent with spin–orbit coupling, with no atom moved.", "The crystal has an inversion, which with time reversal keeps every level twofold, so no band's spins are split.", "Coordinates of k are in the reciprocal axes of the conventional cell."], "structure": {"cell": {"a": 4.253, "c": 33.678}, "sites": [["Y", "6c", 0, 0, 0.1078], ["Zn", "6c", 0, 0, 0.3061], ["As", "6c", 0, 0, 0.3825], ["S", "6c", 0, 0, 0.1978]], "relaxed_in": "r²SCAN", "starting_structure": "a calculated one from the Alexandria database"}, "values": {"r²SCAN_gap_without_the_coupling_eV": 0.54, "r²SCAN_gap_with_the_coupling_eV": 0.5, "valence_top_at": "Γ", "conduction_bottom_at": "zone-boundary point k = (0, 0, 1.5)", "valence_split_off_energy_eV": 0.25, "valence_spin_splitting_meV": 0, "valence_spin_splitting_coefficient_α_eV_Å": 0, "conduction_spin_splitting_meV": 0, "conduction_spin_splitting_coefficient_α_eV_Å": 0}, "ground_state": {"method": "r²SCAN", "program": "dft", "energy_above_hull_meV_per_atom": 72, "magnetic_order": "none"}, "notes_on_the_results": {"notes": ["Without the coupling, the valence edge at Γ has three levels within 173 meV. With it, the second pair of levels there lies 127 meV lower than the first, and the third 346 meV lower. That fits one threefold level which the crystal field has split, with a split-off energy of 252 meV, though the levels' orbitals weren't examined.", "Without the coupling, the conduction edge isn't a threefold level that lies clear of the other bands, so it gets no split-off energy.", "The remaining notes are on the crystal's structure and ground state.", "At its size, the gap in r²SCAN is typically 20 to 40% too narrow, by our tests, and can be under half the real one."]}, "run_times": {"this_property": ["r²SCAN+SOC single point with band energies (8 atoms, 100 k-points, with a search for the band edges over many further k-points): 9 s on 16 vCPUs (AMD EPYC)."]}}